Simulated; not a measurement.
{"material": "amorphous Ti₀.₈Er₀.₂O₁.₆₃N₀.₁₈ on monolayer MoS₂", "family": "amorphous insulators on monolayer channels", "design": {"channel": "MoS2", "host": "Ti", "guest": "Er", "share": 0.2, "nitrogen": 0.1}, "what": "one cell of amorphous Ti₀.₈Er₀.₂O₁.₆₃N₀.₁₈", "formula": "Er7Ti30N7O60", "method": "Quenched from the melt with the learned potential PET-MAD, which also gave the vibrations, and relaxed with its cell in r²SCAN (our DFT code). The gap with vibrations is from one snapshot, so its difference from the gap at rest is noisy. A gap is at Γ. It passes over one filled level for every 20 anions, and up to as many empty ones that are spread over fewer than ten atoms. Our DFT code is version 0.2.0, and VASP is version 6.6.1, in our patched build r10. PET-MAD gives forces in two ways, as the gradient of its energy and by a quicker direct prediction, which needn't agree with it. This cell was quenched with the gradient, and the glasses in the method's own check against measurements with the direct forces. The optical permittivity is from r²SCAN in VASP.", "check_against_measurements": {"summary": "This method failed its check, against 20 barriers for holes by photoemission on MoS₂ and WS₂ of one or more layers. A change of insulator was 1.31 eV off (root mean square), where 0.5 was allowed and predicting no change gives 1.28. The values were 1.0 eV off, and the worst, one each of TiO₂ and ZnO, 2.5 eV. Three changes of channel on silica were 0.95 eV off, against 0.57. Six conduction edges by internal photoemission were from 0.4 eV too low to 1.4 eV too high. These figures are from before hydrogen was tethered to the anions in the melt. The channel's gap, which the barrier for electrons subtracts, is unchecked, as are the density, the permittivity and the bonds.", "properties": {}}, "known_limit": "Where our DFT code holds a lanthanide's 4f shell in the core, it uses pslibrary's PAW files with an added f projector. That projector was set by agreement with VASP, so a repeat in VASP isn't wholly independent.", "caveats": ["The learned potential treated Er as Y. DFT has Er with its 4f shell in the core, so the edges leave out any 4f levels.", "By our own rule, a cell is partly crystallised if its cations' strongest Bragg peak is over half a perfect crystal's. Glassy ones have 0.15 to 0.4 of it, and some lie between.", "The hybrid's gaps of these glasses can miss those of real films by about 2 eV either way. Silica's is 9.9 eV against a measured 8.9 (Afanas'ev and Stesmans, 2000)."], "quench_ps": 13.8, "partly_crystallised": false, "density_g_cm3": 4.537, "optical_permittivity_zz": 4.98, "gap_ev": {"r2scan": 2.985, "hse06": 4.03, "dielectric_dependent_pbe0": 4.355, "dielectric_dependent_pbe0_with_vibrations": 4.054}, "cations": {"Er": {"anions_around": 7.0, "median_bond_angstrom": 2.273}, "Ti": {"anions_around": 5.267, "median_bond_angstrom": 1.921}}, "largest_force_left_ev_angstrom": 0.018, "structure_from_learned_potential": {"lattice_angstrom": [[11.126, 0.0, 0.0], [0.0, 11.126, 0.0], [0.0, 0.0, 11.126]], "sites_fractional": [["O", 0.1706, 0.5938, 0.7698], ["Ti", 0.1223, 0.6459, 0.0145], ["Ti", 0.8602, 0.1271, 0.2681], ["Ti", 0.6436, 0.569, 0.0844], ["O", 0.8201, 0.5929, 0.0036], ["O", 0.245, 0.3642, 0.2748], ["O", 0.8298, 0.6382, 0.3558], ["Ti", 0.7206, 0.0845, 0.044], ["Er", 0.0392, 0.6281, 0.3445], ["Ti", 0.3644, 0.8971, 0.3208], ["O", 0.9222, 0.2619, 0.355], ["O", 0.4922, 0.5367, 0.1411], ["Ti", 0.8242, 0.7162, 0.9031], ["Ti", 0.8338, 0.7867, 0.4467], ["O", 0.3951, 0.0084, 0.0596], ["O", 0.5685, 0.161, 0.0112], ["O", 0.733, 0.4573, 0.1732], ["O", 0.0063, 0.048, 0.2977], ["Ti", 0.4167, 0.6558, 0.5268], ["O", 0.0503, 0.6977, 0.1504], ["Ti", 0.4174, 0.164, 0.0903], ["Er", 0.0756, 0.7572, 0.6969], ["O", 0.5035, 0.5119, 0.6106], ["O", 0.9101, 0.8401, 0.9796], ["N", 0.833, 0.0739, 0.9177], ["Ti", 0.9737, 0.9859, 0.9174], ["O", 0.2844, 0.5634, 0.5567], ["Ti", 0.3765, 0.3963, 0.642], ["O", 0.4265, 0.0627, 0.8088], ["Ti", 0.5026, 0.9597, 0.9405], ["N", 0.6315, 0.9379, 0.0454], ["O", 0.4225, 0.5875, 0.3818], ["Ti", 0.5756, 0.1237, 0.7172], ["N", 0.5531, 0.0159, 0.5925], ["O", 0.244, 0.3597, 0.7491], ["O", 0.2385, 0.1178, 0.6942], ["O", 0.6607, 0.7177, 0.1484], ["Ti", 0.1475, 0.0287, 0.3941], ["O", 0.6337, 0.4924, 0.3905], ["O", 0.6303, 0.9823, 0.8043], ["N", 0.2957, 0.2231, 0.9761], ["Ti", 0.3309, 0.2065, 0.8079], ["Ti", 0.6528, 0.8736, 0.2001], ["O", 0.126, 0.9717, 0.5496], ["O", 0.1972, 0.9044, 0.2891], ["O", 0.8597, 0.3289, 0.8952], ["Er", 0.9959, 0.8855, 0.1818], ["O", 0.4339, 0.8165, 0.9025], ["O", 0.5348, 0.7485, 0.6324], ["Er", 0.8216, 0.2291, 0.5258], ["O", 0.754, 0.1034, 0.3888], ["N", 0.3334, 0.0563, 0.4141], ["Ti", 0.7897, 0.4864, 0.3353], ["O", 0.285, 0.6321, 0.0306], ["O", 0.0136, 0.9346, 0.7595], ["O", 0.6049, 0.5533, 0.9185], ["O", 0.7347, 0.1905, 0.7143], ["O", 0.4038, 0.7799, 0.2044], ["O", 0.6822, 0.7502, 0.8112], ["Ti", 0.1135, 0.4549, 0.8042], ["O", 0.0677, 0.4905, 0.9657], ["O", 0.4599, 0.214, 0.2574], ["O", 0.1419, 0.7655, 0.9076], ["O", 0.6238, 0.2761, 0.5171], ["O", 0.5259, 0.9557, 0.2838], ["Ti", 0.3126, 0.22, 0.3438], ["Ti", 0.1567, 0.1692, 0.0667], ["Ti", 0.3155, 0.7194, 0.8482], ["Ti", 0.0799, 0.0741, 0.6901], ["N", 0.4599, 0.2754, 0.7168], ["O", 0.7834, 0.8542, 0.5963], ["Er", 0.559, 0.1093, 0.4063], ["Ti", 0.2768, 0.4819, 0.399], ["O", 0.964, 0.174, 0.6443], ["Ti", 0.6461, 0.4373, 0.5395], ["O", 0.9169, 0.6635, 0.7825], ["Ti", 0.0693, 0.3386, 0.3127], ["O", 0.2732, 0.8058, 0.7093], ["O", 0.1108, 0.4557, 0.4308], ["O", 0.253, 0.1408, 0.1922], ["Er", 0.8989, 0.405, 0.0677], ["O", 0.7134, 0.5388, 0.6828], ["O", 0.8051, 0.9815, 0.1783], ["Ti", 0.3661, 0.6287, 0.1844], ["N", 0.8213, 0.4346, 0.5085], ["O", 0.7233, 0.8489, 0.3567], ["O", 0.0568, 0.28, 0.1367], ["O", 0.9606, 0.4657, 0.2564], ["O", 0.3693, 0.812, 0.4634], ["O", 0.7975, 0.2102, 0.1396], ["Ti", 0.5811, 0.6137, 0.7726], ["O", 0.9856, 0.432, 0.7057], ["O", 0.9623, 0.6567, 0.5523], ["O", 0.4095, 0.6007, 0.7921], ["Ti", 0.8753, 0.2009, 0.8113], ["Ti", 0.8798, 0.5374, 0.6375], ["Er", 0.3476, 0.9614, 0.6118], ["O", 0.0731, 0.0183, 0.0505], ["O", 0.0479, 0.1413, 0.851], ["O", 0.3527, 0.339, 0.4813], ["O", 0.1452, 0.2013, 0.4002], ["O", 0.9742, 0.8217, 0.3742], ["O", 0.2281, 0.5973, 0.2809], ["Ti", 0.6427, 0.8713, 0.6738]]}, "structure_after_r2scan": {"lattice_angstrom": [[11.068, -0.24, 0.084], [-0.24, 11.16, -0.159], [0.084, -0.159, 10.867]], "sites_fractional": [["O", 0.1521, 0.5886, 0.8016], ["Ti", 0.1232, 0.6509, 0.0041], ["Ti", 0.8697, 0.1282, 0.2674], ["Ti", 0.6335, 0.5472, 0.0711], ["O", 0.8174, 0.5697, 0.9918], ["O", 0.2557, 0.3686, 0.2831], ["O", 0.8074, 0.6336, 0.3624], ["Ti", 0.736, 0.0756, 0.0474], ["Er", 0.0295, 0.6257, 0.3373], ["Ti", 0.3656, 0.9089, 0.3199], ["O", 0.9352, 0.2567, 0.3723], ["O", 0.4764, 0.5236, 0.1381], ["Ti", 0.8186, 0.7035, 0.9043], ["Ti", 0.8139, 0.7922, 0.4248], ["O", 0.3926, 0.0068, 0.0633], ["O", 0.5749, 0.1488, 0.0192], ["O", 0.7215, 0.4443, 0.1658], ["O", 0.013, 0.0475, 0.3014], ["Ti", 0.403, 0.6763, 0.5416], ["O", 0.0499, 0.6995, 0.145], ["Ti", 0.4226, 0.1637, 0.102], ["Er", 0.0836, 0.7399, 0.6953], ["O", 0.5007, 0.5283, 0.6066], ["O", 0.9147, 0.8282, 0.9775], ["N", 0.8464, 0.0656, 0.9148], ["Ti", 0.985, 0.9738, 0.9115], ["O", 0.2695, 0.5749, 0.568], ["Ti", 0.3643, 0.4287, 0.675], ["O", 0.4312, 0.0792, 0.805], ["Ti", 0.5079, 0.9721, 0.9433], ["N", 0.632, 0.9285, 0.0474], ["O", 0.4163, 0.6022, 0.3917], ["Ti", 0.579, 0.1375, 0.7155], ["N", 0.5575, 0.0192, 0.5932], ["O", 0.2238, 0.3599, 0.7687], ["O", 0.2423, 0.1173, 0.6882], ["O", 0.6566, 0.6981, 0.12], ["Ti", 0.1581, 0.0359, 0.3876], ["O", 0.6122, 0.4604, 0.3882], ["O", 0.6354, 0.9991, 0.806], ["N", 0.3042, 0.2228, 0.9872], ["Ti", 0.3259, 0.2152, 0.8114], ["Ti", 0.6037, 0.8438, 0.1887], ["O", 0.1357, 0.9641, 0.5382], ["O", 0.2024, 0.9073, 0.2786], ["O", 0.9396, 0.3253, 0.889], ["Er", 0.0007, 0.8863, 0.1777], ["O", 0.4389, 0.8254, 0.8873], ["O", 0.532, 0.7577, 0.6377], ["Er", 0.8204, 0.232, 0.5348], ["O", 0.7553, 0.1082, 0.3883], ["N", 0.3416, 0.0621, 0.4201], ["Ti", 0.7705, 0.4791, 0.3323], ["O", 0.2871, 0.6455, 0.0286], ["O", 0.0215, 0.9174, 0.7485], ["O", 0.5965, 0.5434, 0.9037], ["O", 0.7453, 0.2055, 0.733], ["O", 0.4339, 0.7776, 0.2063], ["O", 0.6845, 0.753, 0.8101], ["Ti", 0.0846, 0.4405, 0.82], ["O", 0.0659, 0.4908, 0.9898], ["O", 0.4651, 0.2233, 0.2693], ["O", 0.1573, 0.7822, 0.903], ["O", 0.6179, 0.2599, 0.5463], ["O", 0.522, 0.9712, 0.2782], ["Ti", 0.3208, 0.2411, 0.3668], ["Ti", 0.1636, 0.167, 0.0775], ["Ti", 0.3158, 0.7239, 0.846], ["Ti", 0.0831, 0.0607, 0.6772], ["N", 0.4508, 0.3066, 0.7324], ["O", 0.7749, 0.8599, 0.5808], ["Er", 0.5608, 0.1138, 0.4064], ["Ti", 0.2752, 0.494, 0.4078], ["O", 0.9598, 0.1543, 0.6394], ["Ti", 0.6318, 0.4282, 0.5455], ["O", 0.9136, 0.6597, 0.7766], ["Ti", 0.0718, 0.3371, 0.3178], ["O", 0.2837, 0.7906, 0.6908], ["O", 0.1054, 0.4646, 0.4283], ["O", 0.2559, 0.1422, 0.2045], ["Er", 0.8981, 0.3991, 0.0729], ["O", 0.7086, 0.5419, 0.6765], ["O", 0.8324, 0.9942, 0.1618], ["Ti", 0.3647, 0.6276, 0.1818], ["N", 0.806, 0.4285, 0.501], ["O", 0.7095, 0.8453, 0.3228], ["O", 0.0581, 0.2768, 0.1467], ["O", 0.9459, 0.4599, 0.2611], ["O", 0.3718, 0.8245, 0.4622], ["O", 0.8036, 0.2145, 0.1404], ["Ti", 0.5781, 0.6178, 0.7623], ["O", 0.9794, 0.4352, 0.6878], ["O", 0.9743, 0.6523, 0.5438], ["O", 0.3966, 0.5895, 0.7876], ["Ti", 0.8955, 0.1899, 0.8089], ["Ti", 0.8786, 0.5396, 0.6258], ["Er", 0.3501, 0.9677, 0.6134], ["O", 0.0842, 0.0141, 0.0461], ["O", 0.0608, 0.1229, 0.8418], ["O", 0.3478, 0.3585, 0.4986], ["O", 0.1539, 0.2073, 0.4119], ["O", 0.9617, 0.8162, 0.361], ["O", 0.2248, 0.6014, 0.2783], ["Ti", 0.6432, 0.882, 0.6765]]}, "run_times": ["r²SCAN and HSE06 on the channel in our DFT code, 2 runs (3 to 12 atoms): 8 to 30 s each on 16 vCPUs (AMD EPYC, Intel Xeon).", "melt and quench of the film with PET-MAD, 16 runs (127 atoms): 792 to 2,170 s each on 4 vCPUs (AMD EPYC, Intel Xeon).", "relaxation of the sheet on the film with PET-MAD and D3, 16 runs (163 atoms): 271 to 661 s each on 4 vCPUs (AMD EPYC, Intel Xeon).", "r²SCAN+rVV10 relaxation of the stack in our DFT code, 16 runs (163 atoms): 82 to 175 s each on 16 vCPUs (AMD EPYC).", "melt, quench and vibrations of the glass with PET-MAD, on its energy's gradient, 6 runs (104 atoms): 3,443 to 3,626 s each on 4 vCPUs (AMD EPYC).", "r²SCAN relaxation of the glass in our DFT code, 6 runs (104 atoms): 178 to 545 s each on 16 vCPUs (AMD EPYC, Intel Xeon).", "levels of the glass in our DFT code, once with HSE06 and twice with dielectric-dependent PBE0, 6 runs (104 atoms): 314 to 826 s each on 16 vCPUs (AMD EPYC, Intel Xeon)."]}